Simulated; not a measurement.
{"formula": "Cs2CrH4F10", "space_group": "P2_1/c", "property": "band gap", "method": {"name": "HSE06, without phonons or spin–orbit coupling", "program": "dft", "known_error": "In our tests on 44 magnetic insulators of 3d metals, HSE06 missed the measured gap, mostly an edge of absorption, by 0.7 eV on average, and was usually too wide."}, "notes": ["The least direct gap is taken within one spin.", "Excitations within a partly filled d shell can absorb light far below this gap.", "Coordinates of k are in the reciprocal axes of the conventional cell.", "The remaining notes are on the crystal's structure and ground state.", "r²SCAN+U can choose the wrong magnetic order, or give one to a crystal that really has none."], "caution": "The crystal's structure or ground state is in some doubt; see the notes after the results.", "values": {"band_gap_eV": 3.33, "gap_type": "indirect, but nearly direct", "valence_top_at": "Γ", "conduction_bottom_at": "zone-boundary point k = (0.5, 0.5, 0)", "least_direct_gap_eV": 3.34, "least_direct_gap_at": "Γ", "sizes_of_the_largest_moments_within_atomic_spheres_μB": {"Cr": 1.63}}, "structure": {"cell": {"a": 7.648, "b": 6.957, "c": 10.368, "beta": 115.69}, "sites": [["Cs", "4e", 0.3632, 0.2193, 0.8347], ["Cr", "2a", 0, 0, 0], ["H", "4e", 0.1755, 0.6, 1.0022], ["H", "4e", 0.2221, 0.6996, 0.7661], ["F", "4e", 0.02, 0.7446, 0.4454], ["F", "4e", 0.047, 0.5876, 0.6834], ["F", "4e", 0.2564, 0.0314, 0.0605], ["F", "4e", 0.2779, 0.5072, 0.0378], ["F", "4e", 0.3436, 0.7335, 0.3195]], "relaxed_in": "r²SCAN+U (U = 1 eV on Cr)", "starting_structure": "a calculated one from the Materials Project"}, "ground_state": {"method": "r²SCAN+U", "program": "dft", "energy_above_hull_meV_per_atom": 0, "band_gap_eV": 1.32, "magnetic_order": "ferromagnetic", "kind_of_order_is_decided_in_this_method": false}, "notes_on_the_results": {"notes": ["Both edges belong to the majority spin.", "The remaining notes are on the crystal's structure and ground state.", "The magnetic order is undecided, since the lowest states are too close to rank with confidence."]}, "run_times": {"this_property": ["HSE06 single point with band energies (34 atoms, 18 k-points, bands at 7 k-points, spin-polarised): 2.9 min on 16 vCPUs (AMD EPYC)."]}}